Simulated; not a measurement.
{"formula": "La2Pt4InSn", "space_group": "P-3m1", "property": "orbital make-up of the electronic states", "method": {"name": "r²SCAN, with Löwdin's projections of the states", "program": "our DFT code", "known_error": "In our tests on 61 crystals, our DFT code and VASP agreed within 0.05 eV on a centre and 1 point on a share nine times in ten, but another choice of orbitals often changes a share by 10 to 60% of itself, and typically moves a centre by 0.1 eV, or by 0.3 for an early metal's d and 0.7 for a metal's p."}, "notes": ["Our DFT code projects the states on free atoms' orbitals, made orthogonal by Löwdin's method, and our own script averages over energy, so counts and shares are approximate.", "A shell's centre is the mean energy of the middle 80% of its filled states, over all its element's atoms, and its marks are the means around their 10% and 90% points. Its count includes its share of the bonds, so a formally empty shell has one too.", "Energies are from the Fermi level, and states are counted down to −12 eV, or −17 for La 5d, In 5s, In 5p, Sn 5s and Sn 5p. A shell may have gaps between its marks, so its centre is a mean and needn't be a level. Weight in a distant band can pull a mark far out, and the centre too.", "Densities of states are of both spins, and are converged to about 5%, except beside narrow peaks and in dips. Those at the Fermi level are averaged over about 0.1 eV, so beside a steep edge they take in its tail.", "The rest of the states lies in shells that aren't named, such as most elements' outer s, or in no orbital, as between the atoms. Most metals' empty p shells aren't projected on, so their neighbours' counts and shares take in part of that weight.", "The d shell of La is wide enough to take in part of the neighbours' states, so its weight in the filled states and at the Fermi level can be too high.", "The f shell of La is empty in the free atom, so its count is mixed in from other states, and its weight in the filled states and at the Fermi level depends much on the projection.", "These states are calculated without spin–orbit coupling, which would split In 5p, Pt 5d and Sn 5p."], "structure": {"cell": {"a": 4.617, "c": 9.564}, "sites": [["La", "2d", "1/3", "2/3", 0.249], ["Pt", "2d", "1/3", "2/3", 0.5796], ["Pt", "2d", "1/3", "2/3", 0.9194], ["In", "1a", 0, 0, 0], ["Sn", "1b", 0, 0, 0.5]], "relaxed_in": "r²SCAN", "starting_structure": "a calculated one from the Open Quantum Materials Database"}, "values": {"filled_shells": {"La 5d": {"electrons_per_atom": 2.1, "centre_eV": -2.91, "lower_mark_eV": -6.3, "upper_mark_eV": -0.5}, "La 4f": {"electrons_per_atom": 0.2, "centre_eV": -2.38, "lower_mark_eV": -4.5, "upper_mark_eV": -0.4}, "Pt 5d": {"electrons_per_atom": 9.0, "centre_eV": -3.22, "lower_mark_eV": -4.8, "upper_mark_eV": -1.9}, "In 5s": {"electrons_per_atom": 1.2, "centre_eV": -6.3, "lower_mark_eV": -8.0, "upper_mark_eV": -1.5}, "In 5p": {"electrons_per_atom": 2.0, "centre_eV": -3.47, "lower_mark_eV": -7.3, "upper_mark_eV": -0.5}, "Sn 5s": {"electrons_per_atom": 1.4, "centre_eV": -8.14, "lower_mark_eV": -9.4, "upper_mark_eV": -2.2}, "Sn 5p": {"electrons_per_atom": 2.7, "centre_eV": -3.6, "lower_mark_eV": -6.2, "upper_mark_eV": -0.5}}, "states_at_the_fermi_level_per_eV_per_atom": 0.5, "mean_states_per_eV_per_atom_in_ranges_from_the_fermi_level": {"−1.5 to 0 eV": 0.44, "−0.3 to 0 eV": 0.46, "0 to 0.3 eV": 0.55, "0 to 1.5 eV": 0.54}, "shares_at_the_fermi_level_percent": {"La 5d": 26, "Pt 5d": 19, "In 5p": 17, "Sn 5p": 14, "La 4f": 4, "In 5s": 1, "Sn 5s": 1, "the rest": 16}, "states_at_the_fermi_level_per_eV_per_atom_of_its_element": {"La 5d": 0.53, "La 4f": 0.076, "Pt 5d": 0.19, "In 5s": 0.052, "In 5p": 0.69, "Sn 5s": 0.047, "Sn 5p": 0.57}}, "ground_state": {"method": "r²SCAN", "program": "our DFT code", "energy_above_hull_meV_per_atom": 32, "magnetic_order": "none"}, "notes_on_the_results": {"notes": ["Within 1.5 eV of the Fermi level the density of states, per eV and atom and averaged over about 0.1 eV, is highest (0.70) at +0.80 eV. Within 1.5 eV of the Fermi level it is lowest (0.32) at the upper end of that range."]}, "run_times": {"this_property": ["Our DFT code, r²SCAN single point with density of states (8 atoms, 324 k-points, 2,023-point k-mesh for the density of states): 16 s on 16 vCPUs (AMD EPYC)."]}}